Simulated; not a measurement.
{"property": "core-level binding energies and their shifts (XPS)", "molecule": "H2Se", "molecule_name": "hydrogen selenide", "structure_from": "One conformer of a single free molecule, which r²SCAN+rVV10 in our DFT code relaxed from the learned potential OrbMol's. Some such vapours are largely dimers, and some of these compounds may never have been made.", "series": ["Core levels of the hydrides of Ge, As, Se and Br, as free molecules, changing the element", "Core levels of the hydrides of group 16, as free molecules, changing the element"], "definition": "A binding energy is the energy that takes one electron out of that atom's core shell, with the other electrons relaxed and the nuclei held, as in the main line of an X-ray photoelectron spectrum (XPS). It counts from the vacuum level. A shift is this line less the other, so that a positive one is a higher binding energy. Its initial-state part is the change in the depth of the shell's Kohn–Sham level without a hole, and its final-state part is the rest, which is negative where the hole is better screened. Satellites, multiplets and vibrations are left out.", "method": "Plane-wave PAW DFT in VASP 6.6.1, in r²SCAN, HSE06, RPBE and PBEsol, all on that one structure, with a cutoff of 450 eV, real-space projectors, Gaussian smearing of 0.05 eV and a cube 13 Å wide, with the Coulomb kernel cut off. The PAW files are Se_GW and H. Each energy is the difference of two self-consistent total energies, with and without the hole (ΔSCF). The hole is spherical and has no spin, and the rest of the core is frozen. The runs have no spin. The electron leaves the molecule. With a hole the bands' fillings are held, with few or no empty bands, so VASP's warnings of too few bands and of their order are expected. The energy is minimised until a step gains under 3 meV, or for at most 40 steps (twice, if those still gain over 30), in PBEsol from the ground state's orbitals, and then in each other functional from the last one's. That aims at the state which grows out of the ground state, though where the hole pulls an empty level down, electrons can drift into it. Charges are Bader's, from critic2, and count the hole's own. They're only a rough guide to a shift, since a hole makes its atom's basin swell, and the border between two atoms of one element moves easily.", "scale": "The calculation gives only differences, so each functional is made to match one measured line of each element, which no shift depends on: Se 3d5/2 at 53.1 eV from the Fermi level in 2H-NbSe₂ (as given by Merentsov et al., 2023), with HSE06 made to match r²SCAN on H2Se gas instead. ", "known_errors": "Our lab check was on free molecules. r²SCAN missed 90 measured shifts between two gases or two atoms of one by 0.14 eV on average, or 7% of their mean size (HSE06 by 0.16 eV, RPBE by 0.21 eV and PBEsol by 0.17 eV), and by 0.8 at most, and had the right sign in 86 of the 86 of 0.2 eV or more. That met our own marks. It didn't cover all of this molecule's elements. The scale of Se is set in a metallic crystal, and carries over to other materials less well. On such scales r²SCAN's binding energies of gases were off from measurements by -0.1 to +0.1 eV for Sn, -1.2 to -0.3 eV for Ti, -1.1 to -0.3 eV for Cr, +0.3 to +0.4 eV for Fe and +0.2 to +0.9 eV for Co (at most 0.3%), and no other element was tested. A distance between such a line and another element's has that error too, and shifts between like compounds should be surer. On the molecules by which we chose the PAW files, r²SCAN's shifts differed on average from those of all-electron PySCF, whose whole core relaxes, by 0.03 eV for Se (2%; 2 molecules; 0.03 eV in the final-state part alone). A line also depends on its structure: bonds 0.02 Å shorter moved one molecule's Hf 4f by 0.22 eV.", "second_code": "PySCF's runs here only serve as the reference for other gases' shifts.", "lines": [{"line": "Se 3d5/2", "atom": "Se1", "which_is": "Se bonded to 2 H", "atoms_like_it_with_itself": 1, "bond_lengths_ang": {"H": [1.46, 1.46]}, "binding_energy_eV": {"r²SCAN": 62.47, "HSE06": 62.47, "RPBE": 62.27, "PBEsol": 62.21}, "in_r²SCAN": {"bader_charge_without_and_with_the_hole_e": [0.14, 0.35]}}], "structure": {"about": "In Å. The atoms with lines are numbered.", "atoms": ["Se1 0.00 0.00 0.00", "H -1.05 -1.01 -0.11", "H 1.03 -1.04 -0.06"]}, "run_times": ["a molecule's ground state and core hole in PySCF, in r²SCAN (3 atoms): 23 s on 16 vCPUs (AMD EPYC)."]}